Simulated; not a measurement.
{"formula": "ZrMnGa5", "space_group": "P4/mmm", "property": "magnetic moments under pressure", "method": {"name": "r²SCAN, from cells of slightly less and more volume with the shape and atoms relaxed, at 0 K", "program": "dft", "known_error": "In our tests of r²SCAN on three strongly magnetic metals, the net moment's fall with pressure was within 12% of the measured one in two of them, but three times too small in YFe₂, and in 29 crystals whose d ln m/d ln V was 1 or more, another meta-GGA found no magnetic order in half, and typically differed by a factor of two in the rest."}, "notes": ["The remaining notes are on the crystal's structure and ground state.", "r²SCAN can give a metal moments that are too large, or that the real one lacks, and can choose the wrong order."], "structure": {"cell": {"a": 4.136, "c": 6.804}, "sites": [["Zr", "1a", 0, 0, 0], ["Mn", "1b", 0, 0, 0.5], ["Ga", "1c", 0.5, 0.5, 0], ["Ga", "4i", 0, 0.5, 0.3024]], "relaxed_in": "r²SCAN", "starting_structure": "a calculated one from the Alexandria database"}, "values": {"log_moment_slope_with_log_volume": 1.6, "hydrostatic_bulk_modulus_GPa": 95.6}, "ground_state": {"method": "r²SCAN", "program": "dft", "energy_above_hull_meV_per_atom": 33, "magnetic_order": "antiferromagnetic"}, "notes_on_the_results": {"notes": ["With 2% less and more volume (steps of 0.02 in ln V), and the shape and atoms relaxed, in the same magnetic order, the pressure changes by +2.01 and −1.82 GPa, which is a bulk modulus of 95.6 GPa. Each 1% of volume changes a by 0.39% and c by 0.22%.", "The integral of the spin density's size, which is 0.49 μB per atom, changes by −3.21% when squeezed and by +3.18% when stretched, so d ln m/d ln V is 1.60."]}, "run_times": {"this_property": ["r²SCAN relaxation in a fixed cell, 5 runs (14 atoms, 392 k-points, spin-polarised): from 20 s to 39 s (both of those: 3 steps) on 16 vCPUs (AMD EPYC), summing to 2.2 min."]}}